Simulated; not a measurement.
{"formula": "CsCN7", "space_group": "P2_12_12_1", "property": "orbital make-up of the electronic states", "method": {"name": "r²SCAN, with Löwdin's projections of the states", "program": "our DFT code", "known_error": "In our tests on 61 crystals, our DFT code and VASP agreed within 0.05 eV on a centre and 1 point on a share nine times in ten, but another choice of orbitals often changes a share by 10 to 60% of itself, and typically moves a centre by 0.1 eV, or by 0.3 for an early metal's d and 0.7 for a metal's p."}, "notes": ["Our DFT code projects the states on free atoms' orbitals, made orthogonal by Löwdin's method, and our own script averages over energy, so counts and shares are approximate.", "A shell's centre is the mean energy of the middle 80% of its filled states, over all its element's atoms, and its marks are the means around their 10% and 90% points. Its count includes its share of the bonds, so a formally empty shell has one too.", "Energies are from the valence-band top, and states are counted down to −12 eV, or −17 for Cs 5p. A shell may have gaps between its marks, so its centre is a mean and needn't be a level. Weight in a distant band can pull a mark far out, and the centre too.", "The shares of the highest filled and the lowest empty state are means over any states that are degenerate with them. Those within 0.3 eV can differ, since a flatter band nearby can outweigh that state.", "The rest of the states lies in shells that aren't named, such as most elements' outer s, or in no orbital, as between the atoms. Most metals' empty p shells aren't projected on, so their neighbours' counts and shares take in part of that weight.", "The empty d shell of Cs isn't projected on, so the other atoms' shares take in part of that weight.", "These states are calculated without spin–orbit coupling, which would split Cs 5p.", "The remaining notes are on the crystal's structure and ground state.", "The gap in r²SCAN is typically 20 to 30% too narrow, by our tests."], "caution": "Some of these results are doubtful; see the notes after them.", "values": {"filled_shells": {"Cs 5p": {"electrons_per_atom": 6.0, "centre_eV": -6.48, "lower_mark_eV": -6.8, "upper_mark_eV": -5.7}, "C 2p": {"electrons_per_atom": 2.0, "centre_eV": -5.66, "lower_mark_eV": -10.3, "upper_mark_eV": -0.5}, "N 2p": {"electrons_per_atom": 3.1, "centre_eV": -4.02, "lower_mark_eV": -8.5, "upper_mark_eV": -0.7}}, "shares_within_0.3_eV_of_the_valence_band_top_percent": {"N 2p": 86, "C 2p": 12, "the rest": 1}, "shares_within_0.3_eV_of_the_conduction_band_bottom_percent": {"N 2p": 88, "C 2p": 2, "the rest": 10}, "shares_of_the_highest_filled_state_percent": {"N 2p": 85, "C 2p": 14, "the rest": 1}, "shares_of_the_lowest_empty_state_percent": {"N 2p": 85, "C 2p": 1, "the rest": 14}}, "structure": {"cell": {"a": 4.32, "b": 7.229, "c": 18.715}, "sites": [["Cs", "4a", 0.0808, 0.1415, 0.1723], ["C", "4a", 0.1746, 0.8425, 0.887], ["N", "4a", 0.0409, 0.0413, 0.4761], ["N", "4a", 0.0439, 0.4273, 0.9874], ["N", "4a", 0.0462, 0.0018, 0.8663], ["N", "4a", 0.0767, 0.6974, 0.8495], ["N", "4a", 0.1087, 0.1801, 0.4416], ["N", "4a", 0.1259, 0.2712, 0.6968], ["N", "4a", 0.1442, 0.4505, 0.6868]], "relaxed_in": "r²SCAN", "starting_structure": "a measured one from the Crystallography Open Database"}, "ground_state": {"method": "r²SCAN", "program": "our DFT code", "energy_above_hull_meV_per_atom": 363, "magnetic_order": "none"}, "notes_on_the_results": {"notes": ["What a shell has below the lowest energy that is counted, as in the 2s bands of N, O and F, is left out, so its count can be short. That limit may run through a band here, so the marks and centres of C 2p may depend on it.", "The highest energy at which Cs 5p holds most of the states is −6.15 eV, and the next band begins 0.05 eV above that."]}, "run_times": {"this_property": ["Our DFT code, r²SCAN single point with density of states (36 atoms, 72 k-points, 312-point k-mesh for the density of states): 1.7 min on 16 vCPUs (AMD EPYC)."]}}